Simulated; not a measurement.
{"material": "amorphous Mg₀.₈Ta₀.₂O₁.₃ on Si", "family": "amorphous insulators on silicon, germanium and other cubic channels", "design": {"channel": "Si", "host": "Mg", "guest": "Ta", "share": 0.2, "nitrogen": 0}, "what": "one periodic stack of amorphous Mg₀.₈Ta₀.₂O₁.₃ and Si(001), with two interfaces", "formula": "Mg48Ta12O94Si88", "method": "A stack is periodic, with two abrupt interfaces on Si(001), and has no native oxide, interlayer, hydrogen or fixed charge. The insulator has just enough extra anions to take the electrons of the faces' cut bonds. The insulator was melted and quenched between the faces by the learned potential PET-MAD, with every mass set to 25 u, under restraints that keep the channel whole, its back bonds free of anions, the anions apart and the film unpolarised. Then r²SCAN relaxed it for up to about eight steps at one k-point, with the channel's inner planes held, and lined up the two sides by the potentials at their atoms. The insulator's edges are medians over 6 cells of the glass alone, which PET-MAD quenched and r²SCAN relaxed. They are from PBE0 with 1/ε∞ of exact exchange, in one snapshot of PET-MAD's zero-point and 300 K vibrations. The channel's edges are HSE06's at r²SCAN's lattice, with the valence edge raised as spin–orbit coupling raises r²SCAN's. The code is our DFT code, but for the channel's lattice and spin–orbit shift and the glass's ε∞, which are VASP's.", "check_against_measurements": {"summary": "This method failed its check, against internal photoemission from one group on 12 channels and photoemission from seven groups on silicon. Between channels, a change in the insulator's conduction edge over the channel's valence edge was 0.68 eV off (root mean square), where 0.5 was allowed and predicting no change gives 0.70. A change of insulator was 0.69 eV off for electrons, against 0.64, and 0.87 for holes, against 0.92. Without silica, both were about twice as far off as predicting no change. Against internal photoemission, the conduction edges of insulators other than silica lay 0.5 eV too low on silicon, on average, and 0.5 eV too high on germanium. Barriers for holes were 0.7 eV too high on average, and Al₂O₃'s and HfO₂'s on silicon 0.9 to 2.3 eV too high. Nine of the alloy channels weren't compared, SiGe among them. The channel's gap, which the barrier for electrons subtracts, is unchecked, as are the density, the permittivity and the bonds.", "properties": {}}, "caveats": ["The potential feels no long-range field, and it sets where the ions near the interface end up, and so the interface's dipole. Melting eight pairs again in r²SCAN moved their mean barriers by up to 0.7 eV, and the standard errors leave that out.", "A stack has a gap if r²SCAN gives it over 0.3 eV at its one k-point. The others are averaged in, and the mean is unsound if they are the majority.", "By our own rule, a cell is partly crystallised if its cations' strongest Bragg peak is over half a perfect crystal's. Glassy ones have 0.15 to 0.4 of it, and some lie between.", "The hybrid's gaps of these glasses can miss those of real films by about 2 eV either way. Silica's is 9.9 eV against a measured 8.9 (Afanas'ev and Stesmans, 2000)."], "against_photoemission": "This very pair wasn't compared. In the check's MgO on Si, the insulator's conduction edge over the channel's valence edge is 0.80 eV below one group's measured value, and the barrier for holes is 0.31 eV above what follows from that group's gap of the insulator. This design may miss by another amount.", "this_stack": {"electron_barrier_ev": 1.32, "hole_barrier_ev": 3.699, "r2scan_gap_at_one_k_point_ev": 1.265}, "mean_of_all_stacks": {"electron_barrier_ev": 1.52, "hole_barrier_ev": 3.501, "percent_with_a_gap": 100.0}, "partly_crystallised": false, "strongest_bragg_peak_of_the_cations": 0.344, "mean_atom_of_the_channel_faces": {"bonds_to_insulator_anions": 2.0, "bonds_to_insulator_cations": 0.188, "bonds_along_the_face": 0.0, "share_with_under_four_bonds": 0.0}, "largest_force_left_ev_angstrom": 0.116, "quench_ps": 13.8, "structure_from_learned_potential": {"lattice_angstrom": [[10.88, 0.0, 0.0], [0.0, 10.88, 0.0], [0.0, 0.0, 31.549]], "sites_fractional": [["Si", 0.9833, 0.9776, 0.4388], ["Si", 0.2706, 0.2646, 0.4268], ["Si", 0.0237, 0.5137, 0.428], ["Si", 0.2348, 0.7148, 0.4327], ["Si", 0.5236, 0.0056, 0.4286], ["Si", 0.7398, 0.2248, 0.4381], ["Si", 0.4874, 0.4701, 0.4317], ["Si", 0.7774, 0.7686, 0.4271], ["Si", 0.1335, 0.3779, 0.385], ["Si", 0.3791, 0.118, 0.3876], ["Si", 0.1294, 0.8723, 0.3938], ["Si", 0.3793, 0.6157, 0.3887], ["Si", 0.6366, 0.3691, 0.3914], ["Si", 0.8838, 0.1242, 0.3932], ["Si", 0.6337, 0.8728, 0.3849], ["Si", 0.8852, 0.6261, 0.3862], ["Si", 0.0008, 0.2499, 0.3464], ["Si", 0.2483, 0.9964, 0.3466], ["Si", 0.0058, 0.7557, 0.3451], ["Si", 0.2544, 0.5022, 0.3428], ["Si", 0.5043, 0.2502, 0.3459], ["Si", 0.7566, 0.0061, 0.3451], ["Si", 0.5, 0.7482, 0.3455], ["Si", 0.7522, 0.5003, 0.3463], ["Si", 0.125, 0.125, 0.3017], ["Si", 0.375, 0.375, 0.3017], ["Si", 0.125, 0.625, 0.3017], ["Si", 0.375, 0.875, 0.3017], ["Si", 0.625, 0.125, 0.3017], ["Si", 0.875, 0.375, 0.3017], ["Si", 0.625, 0.625, 0.3017], ["Si", 0.875, 0.875, 0.3017], ["Si", 0.0, 0.0, 0.2586], ["Si", 0.25, 0.25, 0.2586], ["Si", 0.0, 0.5, 0.2586], ["Si", 0.25, 0.75, 0.2586], ["Si", 0.5, 0.0, 0.2586], ["Si", 0.75, 0.25, 0.2586], ["Si", 0.5, 0.5, 0.2586], ["Si", 0.75, 0.75, 0.2586], ["Si", 0.125, 0.375, 0.2155], ["Si", 0.375, 0.125, 0.2155], ["Si", 0.125, 0.875, 0.2155], ["Si", 0.375, 0.625, 0.2155], ["Si", 0.625, 0.375, 0.2155], ["Si", 0.875, 0.125, 0.2155], ["Si", 0.625, 0.875, 0.2155], ["Si", 0.875, 0.625, 0.2155], ["Si", 0.0, 0.25, 0.1724], ["Si", 0.25, 0.0, 0.1724], ["Si", 0.0, 0.75, 0.1724], ["Si", 0.25, 0.5, 0.1724], ["Si", 0.5, 0.25, 0.1724], ["Si", 0.75, 0.0, 0.1724], ["Si", 0.5, 0.75, 0.1724], ["Si", 0.75, 0.5, 0.1724], ["Si", 0.125, 0.125, 0.1293], ["Si", 0.375, 0.375, 0.1293], ["Si", 0.125, 0.625, 0.1293], ["Si", 0.375, 0.875, 0.1293], ["Si", 0.625, 0.125, 0.1293], ["Si", 0.875, 0.375, 0.1293], ["Si", 0.625, 0.625, 0.1293], ["Si", 0.875, 0.875, 0.1293], ["Si", 0.9953, 0.005, 0.0836], ["Si", 0.2471, 0.2552, 0.084], ["Si", 0.0037, 0.5001, 0.0851], ["Si", 0.2407, 0.7582, 0.0867], ["Si", 0.4993, 0.0018, 0.0873], ["Si", 0.7462, 0.2557, 0.0866], ["Si", 0.4944, 0.506, 0.0848], ["Si", 0.7466, 0.7563, 0.0851], ["Si", 0.1291, 0.382, 0.0369], ["Si", 0.3787, 0.1282, 0.0442], ["Si", 0.1173, 0.8775, 0.0394], ["Si", 0.368, 0.6407, 0.0438], ["Si", 0.6224, 0.3808, 0.0425], ["Si", 0.8706, 0.1384, 0.0414], ["Si", 0.6222, 0.8855, 0.0414], ["Si", 0.8814, 0.6355, 0.0447], ["Si", 0.9724, 0.2833, 0.9954], ["Si", 0.2667, 0.9905, 0.0022], ["Si", 0.0117, 0.7321, 0.9933], ["Si", 0.2362, 0.5389, 0.9961], ["Si", 0.5187, 0.2343, 0.9998], ["Si", 0.7299, 0.0294, 0.9986], ["Si", 0.4728, 0.7832, 0.9998], ["Si", 0.7678, 0.4992, 0.005], ["O", 0.9671, 0.8027, 0.8588], ["Mg", 0.2956, 0.9911, 0.7699], ["Ta", 0.9893, 0.9967, 0.7434], ["O", 0.8135, 0.5226, 0.5392], ["O", 0.0181, 0.0297, 0.8028], ["O", 0.4557, 0.1897, 0.5276], ["Mg", 0.8834, 0.4544, 0.8319], ["Mg", 0.9798, 0.202, 0.8088], ["O", 0.3497, 0.575, 0.7005], ["O", 0.4475, 0.0591, 0.8912], ["O", 0.2184, 0.2233, 0.4723], ["O", 0.8263, 0.7752, 0.5459], ["O", 0.5193, 0.5372, 0.8967], ["Ta", 0.2975, 0.7425, 0.6849], ["Ta", 0.5661, 0.9334, 0.8689], ["Mg", 0.3444, 0.1873, 0.8529], ["Mg", 0.3754, 0.8803, 0.5181], ["Ta", 0.8692, 0.072, 0.6376], ["Mg", 0.8272, 0.1693, 0.8874], ["O", 0.6643, 0.448, 0.813], ["O", 0.0521, 0.526, 0.5449], ["O", 0.7371, 0.5578, 0.9596], ["O", 0.1499, 0.4015, 0.6257], ["O", 0.0161, 0.4903, 0.8775], ["Mg", 0.6745, 0.842, 0.5165], ["Mg", 0.6548, 0.6658, 0.9206], ["O", 0.1246, 0.6159, 0.4499], ["Mg", 0.0055, 0.7833, 0.6777], ["Mg", 0.9754, 0.4315, 0.6352], ["O", 0.8395, 0.2721, 0.8331], ["O", 0.7741, 0.5525, 0.8764], ["O", 0.3216, 0.7391, 0.5603], ["O", 0.1224, 0.6315, 0.9795], ["O", 0.5584, 0.7149, 0.5352], ["Mg", 0.8373, 0.149, 0.5444], ["O", 0.2727, 0.3558, 0.8717], ["O", 0.1874, 0.5543, 0.7921], ["Mg", 0.1152, 0.2215, 0.6065], ["O", 0.7029, 0.9442, 0.6408], ["Ta", 0.0922, 0.9393, 0.8543], ["O", 0.7802, 0.381, 0.7439], ["Mg", 0.3441, 0.3252, 0.5079], ["Mg", 0.1986, 0.8514, 0.5838], ["O", 0.3307, 0.175, 0.787], ["Ta", 0.8774, 0.3054, 0.7043], ["Ta", 0.9234, 0.6406, 0.5635], ["O", 0.971, 0.2126, 0.6466], ["O", 0.5179, 0.322, 0.6834], ["Mg", 0.4856, 0.7549, 0.5905], ["O", 0.3682, 0.8874, 0.9818], ["O", 0.0124, 0.0155, 0.4884], ["O", 0.7965, 0.3955, 0.6544], ["Mg", 0.2586, 0.011, 0.6801], ["O", 0.7623, 0.2386, 0.4894], ["O", 0.905, 0.5841, 0.7911], ["Mg", 0.9493, 0.9044, 0.536], ["Mg", 0.7639, 0.5754, 0.6566], ["O", 0.9937, 0.247, 0.9462], ["Ta", 0.6302, 0.4267, 0.8706], ["Mg", 0.5517, 0.7944, 0.7759], ["Mg", 0.4187, 0.623, 0.5141], ["O", 0.3136, 0.5177, 0.953], ["Mg", 0.6589, 0.0525, 0.7257], ["O", 0.2426, 0.0009, 0.5459], ["O", 0.6462, 0.6831, 0.6222], ["Mg", 0.5726, 0.1795, 0.9142], ["Mg", 0.3925, 0.3975, 0.9168], ["O", 0.5316, 0.5185, 0.4778], ["O", 0.1729, 0.8505, 0.8989], ["O", 0.2461, 0.2503, 0.5592], ["O", 0.876, 0.8723, 0.4454], ["O", 0.2746, 0.3112, 0.7102], ["O", 0.2183, 0.053, 0.959], ["O", 0.3827, 0.3618, 0.4441], ["O", 0.6232, 0.1204, 0.4401], ["O", 0.2591, 0.1181, 0.6281], ["Mg", 0.8584, 0.4544, 0.9242], ["O", 0.6813, 0.0647, 0.881], ["Mg", 0.19, 0.4621, 0.686], ["O", 0.6456, 0.6062, 0.7054], ["O", 0.1019, 0.3307, 0.8082], ["O", 0.4668, 0.2804, 0.9546], ["O", 0.9623, 0.0402, 0.8881], ["O", 0.4265, 0.8181, 0.8837], ["Mg", 0.1828, 0.6478, 0.522], ["O", 0.7113, 0.0121, 0.535], ["O", 0.5172, 0.7174, 0.9571], ["O", 0.942, 0.0134, 0.5872], ["Mg", 0.5986, 0.1124, 0.5026], ["O", 0.7109, 0.7216, 0.469], ["O", 0.4659, 0.9566, 0.5722], ["O", 0.45, 0.779, 0.6544], ["O", 0.0616, 0.7658, 0.5522], ["O", 0.5353, 0.9413, 0.8124], ["O", 0.8168, 0.998, 0.7504], ["O", 0.4179, 0.696, 0.791], ["Ta", 0.6491, 0.7937, 0.6685], ["O", 0.1319, 0.6571, 0.6986], ["Mg", 0.1625, 0.2388, 0.7516], ["O", 0.7288, 0.3229, 0.9078], ["O", 0.9938, 0.821, 0.745], ["Mg", 0.3856, 0.6583, 0.9159], ["Mg", 0.6238, 0.0343, 0.592], ["Mg", 0.3515, 0.5557, 0.767], ["Mg", 0.316, 0.7524, 0.836], ["Mg", 0.7311, 0.5602, 0.7642], ["O", 0.8174, 0.7541, 0.684], ["O", 0.4581, 0.4139, 0.7595], ["Mg", 0.6724, 0.5917, 0.5082], ["O", 0.5911, 0.1828, 0.7617], ["O", 0.0093, 0.418, 0.6986], ["O", 0.6228, 0.1316, 0.9811], ["O", 0.299, 0.7461, 0.4786], ["O", 0.9503, 0.4334, 0.461], ["Mg", 0.0516, 0.6416, 0.7606], ["O", 0.51, 0.2996, 0.8676], ["Mg", 0.7059, 0.2846, 0.7907], ["O", 0.4971, 0.17, 0.6133], ["O", 0.3153, 0.861, 0.7244], ["O", 0.1588, 0.0541, 0.7308], ["Ta", 0.4376, 0.2464, 0.7433], ["Mg", 0.0768, 0.6944, 0.9009], ["Mg", 0.5118, 0.4899, 0.7032], ["O", 0.2136, 0.8881, 0.8133], ["O", 0.6121, 0.8738, 0.7221], ["Mg", 0.9338, 0.392, 0.5182], ["O", 0.1931, 0.8429, 0.6473], ["Ta", 0.3687, 0.1132, 0.574], ["O", 0.4973, 0.9578, 0.477], ["O", 0.9955, 0.2442, 0.548], ["O", 0.7627, 0.1631, 0.6859], ["O", 0.7958, 0.973, 0.9589], ["Mg", 0.6513, 0.2644, 0.6445], ["O", 0.9619, 0.9715, 0.6782], ["O", 0.1961, 0.0828, 0.8711], ["Mg", 0.8159, 0.7083, 0.8381], ["O", 0.9572, 0.7588, 0.9463], ["Mg", 0.3152, 0.9551, 0.914], ["O", 0.2369, 0.6162, 0.873], ["Mg", 0.3787, 0.2284, 0.6591], ["Mg", 0.1932, 0.4288, 0.5678], ["Mg", 0.0949, 0.1222, 0.9223], ["O", 0.8759, 0.4004, 0.9869], ["Mg", 0.7985, 0.8168, 0.7455], ["O", 0.7514, 0.1665, 0.6019], ["Mg", 0.8616, 0.8892, 0.911], ["Ta", 0.1632, 0.4644, 0.8451], ["O", 0.9227, 0.6062, 0.6218], ["O", 0.7124, 0.7292, 0.7883], ["Mg", 0.1264, 0.1413, 0.517], ["O", 0.3, 0.4949, 0.5256], ["O", 0.6989, 0.8114, 0.8836], ["O", 0.9716, 0.1978, 0.7432], ["O", 0.4081, 0.1036, 0.7059]]}, "structure_after_r2scan": {"lattice_angstrom": [[10.88, 0.0, 0.0], [0.0, 10.88, 0.0], [0.0, 0.0, 31.549]], "sites_fractional": [["Si", 0.9747, 0.9724, 0.4388], ["Si", 0.2657, 0.2591, 0.4266], ["Si", 0.0174, 0.5095, 0.4274], ["Si", 0.2269, 0.7104, 0.4329], ["Si", 0.5231, 0.0025, 0.4286], ["Si", 0.7358, 0.2239, 0.4377], ["Si", 0.4799, 0.4658, 0.4328], ["Si", 0.7708, 0.7645, 0.4263], ["Si", 0.1309, 0.375, 0.3853], ["Si", 0.3767, 0.1142, 0.3881], ["Si", 0.125, 0.8703, 0.3945], ["Si", 0.375, 0.6138, 0.3898], ["Si", 0.6329, 0.3697, 0.3924], ["Si", 0.8804, 0.1221, 0.3936], ["Si", 0.6316, 0.8717, 0.3842], ["Si", 0.8814, 0.6236, 0.3861], ["Si", 0.9989, 0.2478, 0.3462], ["Si", 0.2459, 0.994, 0.3465], ["Si", 0.0031, 0.7536, 0.3451], ["Si", 0.2523, 0.4999, 0.3429], ["Si", 0.5025, 0.2485, 0.3464], ["Si", 0.7549, 0.0052, 0.3448], ["Si", 0.497, 0.746, 0.3456], ["Si", 0.7495, 0.4984, 0.346], ["Si", 0.125, 0.125, 0.3017], ["Si", 0.375, 0.375, 0.3017], ["Si", 0.125, 0.625, 0.3017], ["Si", 0.375, 0.875, 0.3017], ["Si", 0.625, 0.125, 0.3017], ["Si", 0.875, 0.375, 0.3017], ["Si", 0.625, 0.625, 0.3017], ["Si", 0.875, 0.875, 0.3017], ["Si", 0.0, 0.0, 0.2586], ["Si", 0.25, 0.25, 0.2586], ["Si", 0.0, 0.5, 0.2586], ["Si", 0.25, 0.75, 0.2586], ["Si", 0.5, 0.0, 0.2586], ["Si", 0.75, 0.25, 0.2586], ["Si", 0.5, 0.5, 0.2586], ["Si", 0.75, 0.75, 0.2586], ["Si", 0.125, 0.375, 0.2155], ["Si", 0.375, 0.125, 0.2155], ["Si", 0.125, 0.875, 0.2155], ["Si", 0.375, 0.625, 0.2155], ["Si", 0.625, 0.375, 0.2155], ["Si", 0.875, 0.125, 0.2155], ["Si", 0.625, 0.875, 0.2155], ["Si", 0.875, 0.625, 0.2155], ["Si", 0.0, 0.25, 0.1724], ["Si", 0.25, 0.0, 0.1724], ["Si", 0.0, 0.75, 0.1724], ["Si", 0.25, 0.5, 0.1724], ["Si", 0.5, 0.25, 0.1724], ["Si", 0.75, 0.0, 0.1724], ["Si", 0.5, 0.75, 0.1724], ["Si", 0.75, 0.5, 0.1724], ["Si", 0.125, 0.125, 0.1293], ["Si", 0.375, 0.375, 0.1293], ["Si", 0.125, 0.625, 0.1293], ["Si", 0.375, 0.875, 0.1293], ["Si", 0.625, 0.125, 0.1293], ["Si", 0.875, 0.375, 0.1293], ["Si", 0.625, 0.625, 0.1293], ["Si", 0.875, 0.875, 0.1293], ["Si", 0.9961, 0.003, 0.0841], ["Si", 0.2483, 0.2526, 0.0845], ["Si", 0.004, 0.4979, 0.0855], ["Si", 0.2423, 0.7553, 0.0868], ["Si", 0.5008, 0.9988, 0.0869], ["Si", 0.747, 0.2535, 0.0865], ["Si", 0.4959, 0.5032, 0.0851], ["Si", 0.7473, 0.7542, 0.0853], ["Si", 0.1277, 0.3764, 0.0376], ["Si", 0.3759, 0.1229, 0.0443], ["Si", 0.1159, 0.8728, 0.0399], ["Si", 0.3677, 0.6341, 0.0442], ["Si", 0.6203, 0.3758, 0.042], ["Si", 0.8697, 0.1326, 0.0415], ["Si", 0.6225, 0.8793, 0.0408], ["Si", 0.8788, 0.6298, 0.0451], ["Si", 0.9723, 0.2758, 0.9965], ["Si", 0.2657, 0.9832, 0.0023], ["Si", 0.0106, 0.725, 0.9948], ["Si", 0.2337, 0.5319, 0.9975], ["Si", 0.516, 0.2266, 0.0002], ["Si", 0.7294, 0.0243, 0.9984], ["Si", 0.4713, 0.775, 0.0002], ["Si", 0.7679, 0.4915, 0.005], ["O", 0.96, 0.7846, 0.8597], ["Mg", 0.2809, 0.973, 0.7681], ["Ta", 0.9757, 0.9746, 0.7427], ["O", 0.7898, 0.5109, 0.5395], ["O", 0.0079, 0.0057, 0.802], ["O", 0.446, 0.181, 0.5275], ["Mg", 0.8744, 0.4312, 0.8308], ["Mg", 0.9716, 0.1785, 0.8101], ["O", 0.3359, 0.5578, 0.6992], ["O", 0.4396, 0.0412, 0.8912], ["O", 0.21, 0.2167, 0.4718], ["O", 0.8008, 0.7611, 0.5439], ["O", 0.5102, 0.5208, 0.8969], ["Ta", 0.2806, 0.7245, 0.6832], ["Ta", 0.5586, 0.9157, 0.8684], ["Mg", 0.335, 0.1708, 0.8524], ["Mg", 0.3713, 0.8651, 0.5181], ["Ta", 0.8578, 0.055, 0.6371], ["Mg", 0.8165, 0.1501, 0.888], ["O", 0.6526, 0.4248, 0.8127], ["O", 0.0288, 0.5188, 0.543], ["O", 0.7356, 0.5478, 0.9592], ["O", 0.1322, 0.3891, 0.6236], ["O", 0.0038, 0.4679, 0.8775], ["Mg", 0.6505, 0.8425, 0.512], ["Mg", 0.6461, 0.6489, 0.9201], ["O", 0.1154, 0.6132, 0.4502], ["Mg", 0.9873, 0.7616, 0.6759], ["Mg", 0.9595, 0.4203, 0.6348], ["O", 0.8299, 0.2498, 0.8333], ["O", 0.7631, 0.5336, 0.8754], ["O", 0.302, 0.725, 0.5616], ["O", 0.1216, 0.6258, 0.9807], ["O", 0.5338, 0.7175, 0.5329], ["Mg", 0.8337, 0.138, 0.5458], ["O", 0.261, 0.3383, 0.8721], ["O", 0.1736, 0.5355, 0.7919], ["Mg", 0.1052, 0.2093, 0.6077], ["O", 0.6889, 0.9284, 0.6394], ["Ta", 0.0851, 0.9222, 0.8542], ["O", 0.7695, 0.3591, 0.7446], ["Mg", 0.3338, 0.3168, 0.5081], ["Mg", 0.1782, 0.8404, 0.5819], ["O", 0.3158, 0.156, 0.7864], ["Ta", 0.8666, 0.2864, 0.7044], ["Ta", 0.9016, 0.6294, 0.5627], ["O", 0.9613, 0.1924, 0.6474], ["O", 0.5061, 0.3015, 0.684], ["Mg", 0.4665, 0.7468, 0.5902], ["O", 0.3673, 0.8796, 0.9825], ["O", 0.0005, 0.0118, 0.4887], ["O", 0.7844, 0.3785, 0.6548], ["Mg", 0.244, 0.9924, 0.6785], ["O", 0.7609, 0.2411, 0.4893], ["O", 0.8938, 0.5627, 0.7908], ["Mg", 0.9229, 0.8924, 0.5329], ["Mg", 0.7453, 0.5577, 0.6569], ["O", 0.9945, 0.2357, 0.9476], ["Ta", 0.6197, 0.4089, 0.8704], ["Mg", 0.5409, 0.7726, 0.7761], ["Mg", 0.398, 0.6115, 0.5147], ["O", 0.3075, 0.5055, 0.9539], ["Mg", 0.6472, 0.0331, 0.7261], ["O", 0.2338, 0.9889, 0.545], ["O", 0.6268, 0.6645, 0.6221], ["Mg", 0.5627, 0.1632, 0.9144], ["Mg", 0.381, 0.3824, 0.9171], ["O", 0.5187, 0.5105, 0.4802], ["O", 0.1668, 0.835, 0.8991], ["O", 0.2347, 0.237, 0.5588], ["O", 0.8687, 0.8658, 0.4475], ["O", 0.261, 0.2924, 0.7084], ["O", 0.2151, 0.041, 0.9585], ["O", 0.3773, 0.3551, 0.4446], ["O", 0.6195, 0.1198, 0.4413], ["O", 0.2477, 0.1026, 0.6274], ["Mg", 0.85, 0.4378, 0.9235], ["O", 0.6713, 0.0484, 0.8807], ["Mg", 0.1775, 0.4437, 0.6838], ["O", 0.6324, 0.5824, 0.7065], ["O", 0.0891, 0.3118, 0.8084], ["O", 0.4599, 0.2685, 0.955], ["O", 0.9561, 0.0257, 0.8874], ["O", 0.4191, 0.8006, 0.8836], ["Mg", 0.1618, 0.6375, 0.5211], ["O", 0.7058, 0.0062, 0.5334], ["O", 0.5121, 0.7062, 0.9573], ["O", 0.9282, 0.0006, 0.5857], ["Mg", 0.5928, 0.1123, 0.503], ["O", 0.6953, 0.7168, 0.4665], ["O", 0.4568, 0.9447, 0.5713], ["O", 0.4363, 0.7675, 0.6542], ["O", 0.0389, 0.7572, 0.5508], ["O", 0.5308, 0.9215, 0.8119], ["O", 0.8037, 0.9771, 0.7504], ["O", 0.4083, 0.6741, 0.7922], ["Ta", 0.633, 0.7804, 0.6668], ["O", 0.116, 0.6382, 0.6963], ["Mg", 0.1471, 0.2217, 0.7497], ["O", 0.7192, 0.3061, 0.908], ["O", 0.9791, 0.7991, 0.7441], ["Mg", 0.3792, 0.6431, 0.9169], ["Mg", 0.6136, 0.0227, 0.5907], ["Mg", 0.3366, 0.5389, 0.7664], ["Mg", 0.3067, 0.7337, 0.8364], ["Mg", 0.718, 0.5385, 0.7644], ["O", 0.7997, 0.7359, 0.6831], ["O", 0.4398, 0.3942, 0.7596], ["Mg", 0.6566, 0.5952, 0.5087], ["O", 0.5775, 0.1632, 0.7618], ["O", 0.9981, 0.3989, 0.6984], ["O", 0.6193, 0.1238, 0.9816], ["O", 0.2885, 0.7396, 0.4793], ["O", 0.941, 0.4315, 0.4603], ["Mg", 0.038, 0.6195, 0.7594], ["O", 0.4988, 0.2816, 0.868], ["Mg", 0.6962, 0.261, 0.7911], ["O", 0.4852, 0.1557, 0.613], ["O", 0.2968, 0.838, 0.7242], ["O", 0.144, 0.0349, 0.7293], ["Ta", 0.4243, 0.2268, 0.7431], ["Mg", 0.0708, 0.6817, 0.9024], ["Mg", 0.4968, 0.47, 0.7035], ["O", 0.2071, 0.8708, 0.8135], ["O", 0.5986, 0.8538, 0.7218], ["Mg", 0.902, 0.3781, 0.515], ["O", 0.1793, 0.8286, 0.646], ["Ta", 0.3568, 0.1008, 0.573], ["O", 0.4988, 0.9499, 0.477], ["O", 0.9862, 0.242, 0.5484], ["O", 0.7514, 0.1439, 0.6858], ["O", 0.7934, 0.9726, 0.9572], ["Mg", 0.6407, 0.2479, 0.6451], ["O", 0.9461, 0.9499, 0.6772], ["O", 0.1877, 0.0662, 0.8705], ["Mg", 0.8096, 0.6879, 0.8372], ["O", 0.9536, 0.7514, 0.948], ["Mg", 0.3083, 0.9384, 0.9143], ["O", 0.2252, 0.5983, 0.8732], ["Mg", 0.3672, 0.2095, 0.6592], ["Mg", 0.1611, 0.4093, 0.5632], ["Mg", 0.0892, 0.1086, 0.9223], ["O", 0.8754, 0.3922, 0.9872], ["Mg", 0.7829, 0.7957, 0.7443], ["O", 0.7406, 0.1531, 0.6019], ["Mg", 0.8545, 0.8743, 0.9114], ["Ta", 0.151, 0.4462, 0.8453], ["O", 0.9044, 0.5938, 0.6214], ["O", 0.7018, 0.7086, 0.7884], ["Mg", 0.1171, 0.1333, 0.5162], ["O", 0.278, 0.4832, 0.5249], ["O", 0.6914, 0.7952, 0.8842], ["O", 0.9579, 0.177, 0.7435], ["O", 0.3927, 0.0829, 0.7059]]}, "definitions": "The barrier for holes is the channel's valence edge less the insulator's, and that for electrons is the insulator's conduction edge less the channel's. By our own rule, the glass's valence edge passes over one filled level for every 20 anions, which in oxides usually puts it 0.2 to 0.7 eV under the highest, and with nitrogen can put it further. Its conduction edge passes over up to as many empty levels that are spread over fewer than ten atoms.", "run_times": ["r²SCAN and HSE06 on the channel's crystal in our DFT code (8 atoms): 26 s on 16 vCPUs (Intel Xeon).", "melt, quench and vibrations of the glass with PET-MAD, 6 runs (115 atoms): 1,229 to 3,295 s each on 4 vCPUs (AMD EPYC, Intel Xeon).", "r²SCAN relaxation of the glass in our DFT code, 6 runs (115 atoms): 214 to 335 s each on 16 vCPUs (AMD EPYC, Intel Xeon).", "levels of the glass in our DFT code, once with HSE06 and twice with dielectric-dependent PBE0, 6 runs (115 atoms): 270 to 458 s each on 16 vCPUs (AMD EPYC, Intel Xeon).", "melt and quench of the insulator on the channel with PET-MAD, 10 runs (242 atoms): 735 to 1,507 s each on 16 vCPUs (AMD EPYC, Intel Xeon).", "r²SCAN relaxation of the stack in our DFT code, 10 runs (242 atoms): 134 to 417 s each on 16 vCPUs (AMD EPYC, Intel Xeon)."]}